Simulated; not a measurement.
{"formula": "MgSiP2", "space_group": "Pna2_1", "property": "point defect", "of": {"defect": "Si vacancy"}, "method": {"name": "r²SCAN supercell at one k-point, searched from several starting structures in PBEsol, corrected for its size, and set against HSE06's band edges", "program": "VASP 6.6.1, with our DFT code for the band edges and the permittivity, and pydefect 0.10.1 for the correction"}, "notes": ["Charges from +4 to −4 were calculated, in a supercell of 64 atoms whose images lie 12.2 Å apart. There, at one mean-value k-point, away from Γ, VASP relaxed 68 defect structures with PBEsol, and then, with r²SCAN, the best at each charge that the defect held. A relaxation stops, often at its first step in the second functional, once it is predicted to gain under 4 meV more in the first or 8 meV in the second, and that gain is counted. One that runs out of steps may have up to 50 meV left. The size correction (after Kumagai and Oba) uses a static permittivity of 9.7 to 10.4 by axis.", "The remaining notes are on the crystal's structure and ground state.", "The gap in r²SCAN is typically 20 to 30% too narrow, by our tests."], "caution": "Some of these results are doubtful; see the notes after them.", "values": {"host_band_gap_eV": 2.54, "stable_charges": [2, 1, 0, -3, -4], "further_charges_may_be_stable": true, "transition_levels": [{"charges": "+2/+1", "above_valence_band_eV": 0.75, "below_conduction_band_eV": 1.8}, {"charges": "+1/0", "above_valence_band_eV": 0.77, "below_conduction_band_eV": 1.78}, {"charges": "0/-3", "above_valence_band_eV": 2.16, "below_conduction_band_eV": 0.39}, {"charges": "-3/-4", "above_valence_band_eV": 2.27, "below_conduction_band_eV": 0.28}], "formation_energy_with_fermi_level_at_valence_band_top_eV": {"+4": 1.78, "+3": 1.17, "+2": 0.84, "+1": 1.59, "0": 2.35, "-1": 4.64, "-2": 6.73, "-3": 8.82, "-4": 11.09}, "formation_energy_with_fermi_level_in_mid_gap_eV": 2.35, "growth_for_these_energies": {"favours_the_defect": "most", "chemical_potentials_from_elements_at_0_K_eV": {"Si": -0.48}, "in_equilibrium_with": ["solid Mg₃P₂ from the Materials Project", "solid MgP₄ from the Materials Project"]}, "opposite_growth": {"chemical_potentials_from_elements_at_0_K_eV": {"Si": 0.0}, "in_equilibrium_with": ["elemental Si"], "adds_to_formation_energy_eV": 0.48}, "unpaired_electrons": {"+2": 0, "+1": 1, "0": 0, "-3": 1, "-4": 0}, "capture_of_a_carrier": {"charge_before": 1, "captures": "electron", "zero_phonon_line_eV": 1.78, "relaxation_energy_eV": 0.74, "mean_phonon_energy_meV": null, "huang_rhys_factor": null, "classical_barrier_to_nonradiative_capture_eV": null, "emission_peak_if_radiative_eV": 1.03, "emission_width_at_300_K_eV": 0.48}}, "structure": {"cell": {"a": 6.574, "b": 8.04, "c": 6.349}, "sites": [["Mg", "4a", 0.0881, 0.1205, 0], ["Si", "4a", 0.0694, 0.626, 0.0038], ["P", "4a", 0.0524, 0.6072, 0.3593], ["P", "4a", 0.1029, 0.1458, 0.3997]], "relaxed_in": "r²SCAN", "starting_structure": "a calculated one from the Alexandria database"}, "ground_state": {"method": "r²SCAN", "program": "our DFT code", "energy_above_hull_meV_per_atom": 0, "magnetic_order": "none"}, "notes_on_the_results": {"notes": ["Aligned by the mean electrostatic potential, HSE06's valence-band top lies 0.31 eV below r²SCAN's, and its conduction-band bottom 0.10 eV above r²SCAN's, whose gap is 2.13 eV with the supercell's settings. Unless it is said below, a deep level stays put while those edges move, so its depth changes by that edge's shift.", "The level (0/−3) takes more than one electron at once (negative U), and there the charge −1 lies 0.13 eV higher and −2 lies 0.07 eV higher.", "At a charge of −4, one Mg atom nearby moves 1.9 Å towards the site, and then has 5 P at 2.46 to 2.96 Å. At a charge of −3, with one unpaired electron and 71% of the atoms' spin on two P, one Mg atom nearby moves 1.9 Å towards the site, and then has 5 P at 2.47 to 2.87 Å. At a charge of 0, one P atom nearby moves 2.3 Å, into the empty site, and then has 3 P at 2.21 to 2.24 Å. At a charge of +1, with one unpaired electron and 48% of the atoms' spin on one Si, one P atom nearby moves 2.2 Å, into the empty site, and then has 3 P at 2.20 to 2.25 Å. At a charge of +2, one P atom nearby moves 2.1 Å, into the empty site, and then has 3 P at 2.22 to 2.26 Å.", "At a charge of −2 it or the atoms near it can rearrange, but the best such structure that was found misses being stable by 0.07 eV where it comes nearest: one P atom nearby moves 1.8 Å towards the site, and then has 2 P at 2.21 Å.", "At a charge of +1 the defect can capture an electron from the conduction-band bottom, which frees 1.78 eV. The atoms then rearrange, by 17.8 amu^½ Å in mass-weighted distance, and give 0.74 eV to phonons, so the emission peaks at 1.03 eV. Of that relaxation, 0.05 eV is the correction for the cell's size, mostly for the ions' polarisation beyond it. The motion and its forces are only those within the cell. An atom moves by 1.5 Å or more, so that distance is too long if a like site lies nearer. By the forces that set off that motion, the phonons' mean energy is 25 meV, and so the Huang–Rhys factor is 29. That makes the band 0.32 eV wide at half its height in the cold, and 0.48 eV at 300 K. The two states' parabolas cross 0.36 eV up, which is the classical barrier to capture without light. Any error in HSE06's gap passes into these energies. One pair of parabolas doesn't describe so long a move, so the phonons' energy, the Huang–Rhys factor and the barrier can't be trusted. In our tests in GaN, this method's emission peaks were 0.15 to 0.9 eV too low.", "At a charge of −2 or above, the vacancy's holes can bond the anions around it in many ways. So further starting structures brought those anions together, or moved one towards the empty site. The most promising new structures, if any, were also relaxed in r²SCAN, and count where it finds them clearly lower. A still lower one isn't ruled out. That near the conduction-band bottom, and at so high a charge, (−3/−4) may not lie in the gap at all, given the error of the correction for the cell's size.", "With the Fermi level at the conduction-band bottom, Mg on Si's site and a distant vacancy of Mg together cost 1.9 eV less, so there this vacancy may turn into such a pair.", "The size correction reaches 3.3 eV, so the energy at a charge of +4, −3 and −4 is less sure. The charge +1 is stable by only 0.01 eV, which is within this method's error, so it may not be stable at all. At a charge of 0, +1 and +2 it has in effect become P on Si's site beside a vacancy of P. No barrier to that change was calculated, so a plain vacancy may persist, with other levels. Only the nearest neighbours are listed, so longer bonds may be left out. HSE06 often makes so wide a gap too narrow, by a few tenths of an eV or, in the widest, by over 2 eV, so levels may lie further from one edge or both than is given, and one just inside the true gap may be missed. The edges' error also passes into the formation energies of charged states, and of those with a shallow or localised carrier.", "Another form of this crystal is 2 meV per atom lower, so this one may be unstable to a distortion that this supercell can't hold."], "on_the_method": {"known_error": "This sort of defect wasn't checked systematically, but donors' levels deeper than 0.1 eV were 0.4 eV from measured ones on average, and anion vacancies' 0.6 eV; formation energies were 0.5 eV off for Schottky and Frenkel pairs, nearly all in halides, and a like calculation of neutral oxygen vacancies was 0.8 eV off."}}, "run_times": {"this_property": ["Our DFT code, r²SCAN single point (16 atoms, 36 k-points): 12 s on 4 vCPUs (AMD EPYC).", "Our DFT code, HSE06 single point with band energies (16 atoms, 36 k-points, bands at 6 k-points): 2.0 min on 16 vCPUs (AMD EPYC).", "Our DFT code, r²SCAN single point with band energies (16 atoms, 64 k-points, bands at 4 k-points): 15 s on 4 vCPUs (AMD EPYC).", "Our DFT code, r²SCAN DFPT Γ-point phonons, permittivity and Born charges with their ground state (16 atoms, 48 k-points, 180-point k-mesh for the density and further k-points of its own for the field's response): 90 s on 16 vCPUs (AMD EPYC).", "pydefect, finite-size charge corrections, 77 runs: 2 to 4 s each on 4 vCPUs, summing to 2.8 min.", "Its runs, timed or not, include those on the perfect crystal, and any on an element, but not those behind its hull of competing phases."]}}